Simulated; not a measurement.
{"series": "Zn on the Al site of amorphous Al₂O₃ in a stack of amorphous Al₂O₃ on amorphous InGaZnO₄, by its depth at interface 1, amorphous InGaZnO₄ under amorphous Al₂O₃", "what_changes": "its depth, and with it the local bonds and strain, and the potential of any built-in field, which in a glass is an accident of this small cell", "about": "These values are gathered from the members' own records, and the series may have further members that aren't given here. A pair of members is compared in the methods that have both. The methods disagree on it if two put it in opposite orders, each by more than any stated margin, and it's otherwise too close to tell if one is within that margin. Signs are counted likewise. A percentage is null where the mean size is within the margin. Agreement between methods doesn't show that they're right.", "quantities": [{"quantity": "the level +1/0, in eV over the valence edge of amorphous InGaZnO₄", "methods_and_checks": ["Plane-wave PAW DFT, with waves that fade out about a cutoff of 510 eV and end at 561, the one k-point (¼, ¼, ¼) and 0.01 eV of Gaussian smearing. The meta-GGA r²SCAN and the screened hybrid HSE06 each relaxed all the atoms, at a fixed lattice. Each cell is a periodic stack of 200 to 350 atoms or so, and a charge's images are corrected for in a model of layered dielectrics. Each charge has the lowest form that a search found near that site with the charge kept at the defect. Where a level lies outside the stack's gap, one of its charges is only metastable, and may lie several eV over a form that gives its carrier to the bands. A layer's band edges are calculated apart, in the same functional on a k-mesh, and lined up by the potential at its inner atoms. They are the bulk material's, and lack a thin layer's confinement, though a monolayer's are those of the lone sheet. A crystal's have r²SCAN's shift from spin–orbit coupling, which nothing else has, and a glass's lie in the tails of its bands. Against 10 measured levels of dangling bonds at Si and SiC under SiO₂, HSE06 was 0.58 eV off on average (28% of the gap). That failed our check, as it did no better between like cases than predicting no change. On Si its +1/0 levels were on average 0.31 eV too low (28%), and its 0/−1 levels 0.13 eV too high (12%). On SiC those of a C adatom over a second-layer C, which may not be the measured centre, were 2.01 eV too high (62%). Against 46 measured levels of main-group defects in bulk crystals, placed in the middle of such stacks' channels, HSE06 gave a value for 43, and was 0.13 eV off on average (7% of the gap). That missed our marks, but beat predicting no change between like cases. Against 24 measured levels of transition metals placed likewise, HSE06 was 0.18 eV off on average (13% of the gap). That passed our check. Against 9 measured levels in insulators, which are less surely assigned, HSE06 gave a value for 7, and was 0.54 eV off on average (8% of the insulator's calculated gap), mostly too low. That missed our marks, but beat predicting no change between like cases. Against 36 measured valence offsets at insulators, HSE06 was 0.73 eV off on average (36% of their size), mostly too low. That missed our marks, but beat predicting no change between like cases. HSE06's isotropic hyperfine couplings were a median of 22% from 9 measured ones. That missed our marks, but beat predicting no change between like cases."], "members": [{"member": "0.0 Å into the amorphous InGaZnO₄ from interface 1, amorphous InGaZnO₄ under amorphous Al₂O₃ (at Al149, which was bonded to five O)", "note": "In HSE06 these two charges are never the lowest together. In HSE06's charge +1 the stack's own anions have bonded to each other (O78–O130), which takes two holes. A level that makes such a bond may be the stack's own, and the search reaches it beside only some defects.", "HSE06": 1.94, "HISS": 2.5, "TASK": 0.37, "r²SCAN": 0.52}, {"member": "0.9 Å into the amorphous Al₂O₃ from interface 1, amorphous InGaZnO₄ under amorphous Al₂O₃ (at Al169, which was bonded to four O)", "note": "In HSE06 these two charges are never the lowest together. In HSE06 these atoms have left their sites in the clean stack, by up to 1.8 Å: in charge +1 and 0, O105. The energies and levels of such a charge include that rearrangement. In HSE06's charge +1 the stack's own anions have bonded to each other (O82–O105), which takes two holes. A level that makes such a bond may be the stack's own, and the search reaches it beside only some defects. In HSE06's charge +1 and 0 the atoms that have moved or rebonded reach nearly or right across the cell, so that form may need its own periodic images. ", "HSE06": 1.35, "HISS": 1.98, "TASK": -0.15, "r²SCAN": 0.16}, {"member": "5.0 Å into the amorphous Al₂O₃ from interface 1, amorphous InGaZnO₄ under amorphous Al₂O₃ (at Al189, which was bonded to five O)", "note": "In a cell of twice the area, charge −1 relaxed to other bonds, which is part of its change there.", "HSE06": 0.5, "HISS": 0.72, "TASK": -0.22, "r²SCAN": -0.11}], "agreement": {"margin": 0.05, "HISS against HSE06": {"on_each_member's_sign": {"agree": 3, "disagree": 0}, "on_each_pair's_order": {"agree": 3, "disagree": 0}, "mean_difference": 0.47, "mean_absolute_difference_as_percent_of_the_mean_size": 37.2, "mean_absolute_difference_in_changes_between_members_as_percent_of_their_mean_size": 28.5}, "TASK against HSE06": {"on_each_member's_sign": {"agree": 1, "disagree": 2}, "on_each_pair's_order": {"agree": 3, "disagree": 0}, "mean_difference": -1.26, "mean_absolute_difference_as_percent_of_the_mean_size": 100.0, "mean_absolute_difference_in_changes_between_members_as_percent_of_their_mean_size": 59.0}, "r²SCAN against HSE06": {"on_each_member's_sign": {"agree": 2, "disagree": 1}, "on_each_pair's_order": {"agree": 3, "disagree": 0}, "mean_difference": -1.07, "mean_absolute_difference_as_percent_of_the_mean_size": 85.0, "mean_absolute_difference_in_changes_between_members_as_percent_of_their_mean_size": 56.2}}}, {"quantity": "the level +1/−1, in eV over the valence edge of amorphous InGaZnO₄", "methods_and_checks": ["Plane-wave PAW DFT, with waves that fade out about a cutoff of 510 eV and end at 561, the one k-point (¼, ¼, ¼) and 0.01 eV of Gaussian smearing. The meta-GGA r²SCAN and the screened hybrid HSE06 each relaxed all the atoms, at a fixed lattice. Each cell is a periodic stack of 200 to 350 atoms or so, and a charge's images are corrected for in a model of layered dielectrics. Each charge has the lowest form that a search found near that site with the charge kept at the defect. Where a level lies outside the stack's gap, one of its charges is only metastable, and may lie several eV over a form that gives its carrier to the bands. A layer's band edges are calculated apart, in the same functional on a k-mesh, and lined up by the potential at its inner atoms. They are the bulk material's, and lack a thin layer's confinement, though a monolayer's are those of the lone sheet. A crystal's have r²SCAN's shift from spin–orbit coupling, which nothing else has, and a glass's lie in the tails of its bands. Against 10 measured levels of dangling bonds at Si and SiC under SiO₂, HSE06 was 0.58 eV off on average (28% of the gap). That failed our check, as it did no better between like cases than predicting no change. On Si its +1/0 levels were on average 0.31 eV too low (28%), and its 0/−1 levels 0.13 eV too high (12%). On SiC those of a C adatom over a second-layer C, which may not be the measured centre, were 2.01 eV too high (62%). Against 46 measured levels of main-group defects in bulk crystals, placed in the middle of such stacks' channels, HSE06 gave a value for 43, and was 0.13 eV off on average (7% of the gap). That missed our marks, but beat predicting no change between like cases. Against 24 measured levels of transition metals placed likewise, HSE06 was 0.18 eV off on average (13% of the gap). That passed our check. Against 9 measured levels in insulators, which are less surely assigned, HSE06 gave a value for 7, and was 0.54 eV off on average (8% of the insulator's calculated gap), mostly too low. That missed our marks, but beat predicting no change between like cases. Against 36 measured valence offsets at insulators, HSE06 was 0.73 eV off on average (36% of their size), mostly too low. That missed our marks, but beat predicting no change between like cases. HSE06's isotropic hyperfine couplings were a median of 22% from 9 measured ones. That missed our marks, but beat predicting no change between like cases."], "members": [{"member": "0.0 Å into the amorphous InGaZnO₄ from interface 1, amorphous InGaZnO₄ under amorphous Al₂O₃ (at Al149, which was bonded to five O)", "note": "In HSE06's charge +1 the stack's own anions have bonded to each other (O78–O130), which takes two holes. A level that makes such a bond may be the stack's own, and the search reaches it beside only some defects.", "HSE06": 1.56, "HISS": 2.11, "TASK": 0.35, "r²SCAN": 0.57}, {"member": "0.9 Å into the amorphous Al₂O₃ from interface 1, amorphous InGaZnO₄ under amorphous Al₂O₃ (at Al169, which was bonded to four O)", "note": "In HSE06 these atoms have left their sites in the clean stack, by up to 1.8 Å: in charge +1 and 0, O105. The energies and levels of such a charge include that rearrangement. In HSE06's charge +1 the stack's own anions have bonded to each other (O82–O105), which takes two holes. A level that makes such a bond may be the stack's own, and the search reaches it beside only some defects. In HSE06's charge +1 and 0 the atoms that have moved or rebonded reach nearly or right across the cell, so that form may need its own periodic images. ", "HSE06": 1.16, "HISS": 1.59, "TASK": 0.01, "r²SCAN": 0.22}], "agreement": {"margin": 0.05, "HISS against HSE06": {"on_each_member's_sign": {"agree": 2, "disagree": 0}, "on_each_pair's_order": {"agree": 1, "disagree": 0}, "mean_difference": 0.49, "mean_absolute_difference_as_percent_of_the_mean_size": 36.0, "mean_absolute_difference_in_changes_between_members_as_percent_of_their_mean_size": 30.0}, "TASK against HSE06": {"on_each_member's_sign": {"agree": 1, "disagree": 0, "too_close_to_tell": 1}, "on_each_pair's_order": {"agree": 1, "disagree": 0}, "mean_difference": -1.18, "mean_absolute_difference_as_percent_of_the_mean_size": 86.8, "mean_absolute_difference_in_changes_between_members_as_percent_of_their_mean_size": 15.0}, "r²SCAN against HSE06": {"on_each_member's_sign": {"agree": 2, "disagree": 0}, "on_each_pair's_order": {"agree": 1, "disagree": 0}, "mean_difference": -0.965, "mean_absolute_difference_as_percent_of_the_mean_size": 71.0, "mean_absolute_difference_in_changes_between_members_as_percent_of_their_mean_size": 12.5}}}, {"quantity": "the level 0/−1, in eV over the valence edge of amorphous InGaZnO₄", "methods_and_checks": ["Plane-wave PAW DFT, with waves that fade out about a cutoff of 510 eV and end at 561, the one k-point (¼, ¼, ¼) and 0.01 eV of Gaussian smearing. The meta-GGA r²SCAN and the screened hybrid HSE06 each relaxed all the atoms, at a fixed lattice. Each cell is a periodic stack of 200 to 350 atoms or so, and a charge's images are corrected for in a model of layered dielectrics. Each charge has the lowest form that a search found near that site with the charge kept at the defect. Where a level lies outside the stack's gap, one of its charges is only metastable, and may lie several eV over a form that gives its carrier to the bands. A layer's band edges are calculated apart, in the same functional on a k-mesh, and lined up by the potential at its inner atoms. They are the bulk material's, and lack a thin layer's confinement, though a monolayer's are those of the lone sheet. A crystal's have r²SCAN's shift from spin–orbit coupling, which nothing else has, and a glass's lie in the tails of its bands. Against 10 measured levels of dangling bonds at Si and SiC under SiO₂, HSE06 was 0.58 eV off on average (28% of the gap). That failed our check, as it did no better between like cases than predicting no change. On Si its +1/0 levels were on average 0.31 eV too low (28%), and its 0/−1 levels 0.13 eV too high (12%). On SiC those of a C adatom over a second-layer C, which may not be the measured centre, were 2.01 eV too high (62%). Against 46 measured levels of main-group defects in bulk crystals, placed in the middle of such stacks' channels, HSE06 gave a value for 43, and was 0.13 eV off on average (7% of the gap). That missed our marks, but beat predicting no change between like cases. Against 24 measured levels of transition metals placed likewise, HSE06 was 0.18 eV off on average (13% of the gap). That passed our check. Against 9 measured levels in insulators, which are less surely assigned, HSE06 gave a value for 7, and was 0.54 eV off on average (8% of the insulator's calculated gap), mostly too low. That missed our marks, but beat predicting no change between like cases. Against 36 measured valence offsets at insulators, HSE06 was 0.73 eV off on average (36% of their size), mostly too low. That missed our marks, but beat predicting no change between like cases. HSE06's isotropic hyperfine couplings were a median of 22% from 9 measured ones. That missed our marks, but beat predicting no change between like cases."], "members": [{"member": "0.0 Å into the amorphous InGaZnO₄ from interface 1, amorphous InGaZnO₄ under amorphous Al₂O₃ (at Al149, which was bonded to five O)", "note": "In HSE06 these two charges are never the lowest together. In HSE06's charge +1 the stack's own anions have bonded to each other (O78–O130), which takes two holes. A level that makes such a bond may be the stack's own, and the search reaches it beside only some defects.", "HSE06": 1.19, "HISS": 1.73, "TASK": 0.34, "r²SCAN": 0.62}, {"member": "0.9 Å into the amorphous Al₂O₃ from interface 1, amorphous InGaZnO₄ under amorphous Al₂O₃ (at Al169, which was bonded to four O)", "note": "In HSE06 these two charges are never the lowest together. In HSE06 these atoms have left their sites in the clean stack, by up to 1.8 Å: in charge +1 and 0, O105. The energies and levels of such a charge include that rearrangement. In HSE06's charge +1 the stack's own anions have bonded to each other (O82–O105), which takes two holes. A level that makes such a bond may be the stack's own, and the search reaches it beside only some defects. In HSE06's charge +1 and 0 the atoms that have moved or rebonded reach nearly or right across the cell, so that form may need its own periodic images. ", "HSE06": 0.96, "HISS": 1.21, "TASK": 0.16, "r²SCAN": 0.28}, {"member": "5.0 Å into the amorphous Al₂O₃ from interface 1, amorphous InGaZnO₄ under amorphous Al₂O₃ (at Al189, which was bonded to five O)", "note": "In a cell of twice the area, charge −1 relaxed to other bonds, which is part of its change there.", "HSE06": 1.72, "HISS": 2.38, "TASK": 0.6, "r²SCAN": 0.92}], "agreement": {"margin": 0.05, "HISS against HSE06": {"on_each_member's_sign": {"agree": 3, "disagree": 0}, "on_each_pair's_order": {"agree": 3, "disagree": 0}, "mean_difference": 0.483, "mean_absolute_difference_as_percent_of_the_mean_size": 37.5, "mean_absolute_difference_in_changes_between_members_as_percent_of_their_mean_size": 53.9}, "TASK against HSE06": {"on_each_member's_sign": {"agree": 3, "disagree": 0}, "on_each_pair's_order": {"agree": 3, "disagree": 0}, "mean_difference": -0.923, "mean_absolute_difference_as_percent_of_the_mean_size": 71.6, "mean_absolute_difference_in_changes_between_members_as_percent_of_their_mean_size": 42.1}, "r²SCAN against HSE06": {"on_each_member's_sign": {"agree": 3, "disagree": 0}, "on_each_pair's_order": {"agree": 3, "disagree": 0}, "mean_difference": -0.683, "mean_absolute_difference_as_percent_of_the_mean_size": 53.0, "mean_absolute_difference_in_changes_between_members_as_percent_of_their_mean_size": 30.3}}}, {"quantity": "the formation energy of charge +1, in eV, with atoms exchanged with their elements and the Fermi level at the valence edge of amorphous InGaZnO₄", "methods_and_checks": ["Plane-wave PAW DFT, with waves that fade out about a cutoff of 510 eV and end at 561, the one k-point (¼, ¼, ¼) and 0.01 eV of Gaussian smearing. The meta-GGA r²SCAN and the screened hybrid HSE06 each relaxed all the atoms, at a fixed lattice. Each cell is a periodic stack of 200 to 350 atoms or so, and a charge's images are corrected for in a model of layered dielectrics. Each charge has the lowest form that a search found near that site with the charge kept at the defect. Where a level lies outside the stack's gap, one of its charges is only metastable, and may lie several eV over a form that gives its carrier to the bands. A layer's band edges are calculated apart, in the same functional on a k-mesh, and lined up by the potential at its inner atoms. They are the bulk material's, and lack a thin layer's confinement, though a monolayer's are those of the lone sheet. A crystal's have r²SCAN's shift from spin–orbit coupling, which nothing else has, and a glass's lie in the tails of its bands. Against 10 measured levels of dangling bonds at Si and SiC under SiO₂, HSE06 was 0.58 eV off on average (28% of the gap). That failed our check, as it did no better between like cases than predicting no change. On Si its +1/0 levels were on average 0.31 eV too low (28%), and its 0/−1 levels 0.13 eV too high (12%). On SiC those of a C adatom over a second-layer C, which may not be the measured centre, were 2.01 eV too high (62%). Against 46 measured levels of main-group defects in bulk crystals, placed in the middle of such stacks' channels, HSE06 gave a value for 43, and was 0.13 eV off on average (7% of the gap). That missed our marks, but beat predicting no change between like cases. Against 24 measured levels of transition metals placed likewise, HSE06 was 0.18 eV off on average (13% of the gap). That passed our check. Against 9 measured levels in insulators, which are less surely assigned, HSE06 gave a value for 7, and was 0.54 eV off on average (8% of the insulator's calculated gap), mostly too low. That missed our marks, but beat predicting no change between like cases. Against 36 measured valence offsets at insulators, HSE06 was 0.73 eV off on average (36% of their size), mostly too low. That missed our marks, but beat predicting no change between like cases. HSE06's isotropic hyperfine couplings were a median of 22% from 9 measured ones. That missed our marks, but beat predicting no change between like cases."], "members": [{"member": "0.0 Å into the amorphous InGaZnO₄ from interface 1, amorphous InGaZnO₄ under amorphous Al₂O₃ (at Al149, which was bonded to five O)", "note": "In HSE06's charge +1 the stack's own anions have bonded to each other (O78–O130), which takes two holes. A level that makes such a bond may be the stack's own, and the search reaches it beside only some defects.", "HSE06": 4.21, "HISS": 3.98, "r²SCAN": 5.28}, {"member": "0.9 Å into the amorphous Al₂O₃ from interface 1, amorphous InGaZnO₄ under amorphous Al₂O₃ (at Al169, which was bonded to four O)", "note": "In HSE06 these atoms have left their sites in the clean stack, by up to 1.8 Å: in charge +1 and 0, O105. The energies and levels of such a charge include that rearrangement. In HSE06's charge +1 the stack's own anions have bonded to each other (O82–O105), which takes two holes. A level that makes such a bond may be the stack's own, and the search reaches it beside only some defects. In HSE06's charge +1 and 0 the atoms that have moved or rebonded reach nearly or right across the cell, so that form may need its own periodic images. ", "HSE06": 4.61, "HISS": 4.42, "r²SCAN": 5.79}, {"member": "5.0 Å into the amorphous Al₂O₃ from interface 1, amorphous InGaZnO₄ under amorphous Al₂O₃ (at Al189, which was bonded to five O)", "note": "In a cell of twice the area, charge −1 relaxed to other bonds, which is part of its change there.", "HSE06": 5.55, "HISS": 5.55, "r²SCAN": 6.11}], "agreement": {"margin": 0.05, "all methods": {"on_each_member's_sign": {"agree": 3, "disagree": 0}, "on_each_pair's_order": {"agree": 3, "disagree": 0}}, "HISS against HSE06": {"on_each_member's_sign": {"agree": 3, "disagree": 0}, "on_each_pair's_order": {"agree": 3, "disagree": 0}, "mean_difference": -0.14, "mean_absolute_difference_as_percent_of_the_mean_size": 2.9, "mean_absolute_difference_in_changes_between_members_as_percent_of_their_mean_size": 17.2}, "r²SCAN against HSE06": {"on_each_member's_sign": {"agree": 3, "disagree": 0}, "on_each_pair's_order": {"agree": 3, "disagree": 0}, "mean_difference": 0.937, "mean_absolute_difference_as_percent_of_the_mean_size": 19.6, "mean_absolute_difference_in_changes_between_members_as_percent_of_their_mean_size": 46.3}}}, {"quantity": "the formation energy of charge 0, in eV, with atoms exchanged with their elements", "methods_and_checks": ["Plane-wave PAW DFT, with waves that fade out about a cutoff of 510 eV and end at 561, the one k-point (¼, ¼, ¼) and 0.01 eV of Gaussian smearing. The meta-GGA r²SCAN and the screened hybrid HSE06 each relaxed all the atoms, at a fixed lattice. Each cell is a periodic stack of 200 to 350 atoms or so, and a charge's images are corrected for in a model of layered dielectrics. Each charge has the lowest form that a search found near that site with the charge kept at the defect. Where a level lies outside the stack's gap, one of its charges is only metastable, and may lie several eV over a form that gives its carrier to the bands. A layer's band edges are calculated apart, in the same functional on a k-mesh, and lined up by the potential at its inner atoms. They are the bulk material's, and lack a thin layer's confinement, though a monolayer's are those of the lone sheet. A crystal's have r²SCAN's shift from spin–orbit coupling, which nothing else has, and a glass's lie in the tails of its bands. Against 10 measured levels of dangling bonds at Si and SiC under SiO₂, HSE06 was 0.58 eV off on average (28% of the gap). That failed our check, as it did no better between like cases than predicting no change. On Si its +1/0 levels were on average 0.31 eV too low (28%), and its 0/−1 levels 0.13 eV too high (12%). On SiC those of a C adatom over a second-layer C, which may not be the measured centre, were 2.01 eV too high (62%). Against 46 measured levels of main-group defects in bulk crystals, placed in the middle of such stacks' channels, HSE06 gave a value for 43, and was 0.13 eV off on average (7% of the gap). That missed our marks, but beat predicting no change between like cases. Against 24 measured levels of transition metals placed likewise, HSE06 was 0.18 eV off on average (13% of the gap). That passed our check. Against 9 measured levels in insulators, which are less surely assigned, HSE06 gave a value for 7, and was 0.54 eV off on average (8% of the insulator's calculated gap), mostly too low. That missed our marks, but beat predicting no change between like cases. Against 36 measured valence offsets at insulators, HSE06 was 0.73 eV off on average (36% of their size), mostly too low. That missed our marks, but beat predicting no change between like cases. HSE06's isotropic hyperfine couplings were a median of 22% from 9 measured ones. That missed our marks, but beat predicting no change between like cases."], "members": [{"member": "0.0 Å into the amorphous InGaZnO₄ from interface 1, amorphous InGaZnO₄ under amorphous Al₂O₃ (at Al149, which was bonded to five O)", "note": "In HSE06's charge +1 the stack's own anions have bonded to each other (O78–O130), which takes two holes. A level that makes such a bond may be the stack's own, and the search reaches it beside only some defects.", "HSE06": 6.15, "HISS": 6.47, "r²SCAN": 5.8}, {"member": "0.9 Å into the amorphous Al₂O₃ from interface 1, amorphous InGaZnO₄ under amorphous Al₂O₃ (at Al169, which was bonded to four O)", "note": "In HSE06 these atoms have left their sites in the clean stack, by up to 1.8 Å: in charge +1 and 0, O105. The energies and levels of such a charge include that rearrangement. In HSE06's charge +1 the stack's own anions have bonded to each other (O82–O105), which takes two holes. A level that makes such a bond may be the stack's own, and the search reaches it beside only some defects. In HSE06's charge +1 and 0 the atoms that have moved or rebonded reach nearly or right across the cell, so that form may need its own periodic images. ", "HSE06": 5.96, "HISS": 6.41, "r²SCAN": 5.94}, {"member": "5.0 Å into the amorphous Al₂O₃ from interface 1, amorphous InGaZnO₄ under amorphous Al₂O₃ (at Al189, which was bonded to five O)", "note": "In a cell of twice the area, charge −1 relaxed to other bonds, which is part of its change there.", "HSE06": 6.05, "HISS": 6.27, "r²SCAN": 6.0}], "agreement": {"margin": 0.05, "all methods": {"on_each_member's_sign": {"agree": 3, "disagree": 0}, "on_each_pair's_order": {"agree": 0, "disagree": 3}}, "HISS against HSE06": {"on_each_member's_sign": {"agree": 3, "disagree": 0}, "on_each_pair's_order": {"agree": 2, "disagree": 1}, "mean_difference": 0.33, "mean_absolute_difference_as_percent_of_the_mean_size": 5.5, "mean_absolute_difference_in_changes_between_members_as_percent_of_their_mean_size": 121.1}, "r²SCAN against HSE06": {"on_each_member's_sign": {"agree": 3, "disagree": 0}, "on_each_pair's_order": {"agree": 1, "disagree": 2}, "mean_difference": -0.14, "mean_absolute_difference_as_percent_of_the_mean_size": 2.3, "mean_absolute_difference_in_changes_between_members_as_percent_of_their_mean_size": 173.7}}}, {"quantity": "the formation energy of charge −1, in eV, with atoms exchanged with their elements and the Fermi level at the valence edge of amorphous InGaZnO₄", "methods_and_checks": ["Plane-wave PAW DFT, with waves that fade out about a cutoff of 510 eV and end at 561, the one k-point (¼, ¼, ¼) and 0.01 eV of Gaussian smearing. The meta-GGA r²SCAN and the screened hybrid HSE06 each relaxed all the atoms, at a fixed lattice. Each cell is a periodic stack of 200 to 350 atoms or so, and a charge's images are corrected for in a model of layered dielectrics. Each charge has the lowest form that a search found near that site with the charge kept at the defect. Where a level lies outside the stack's gap, one of its charges is only metastable, and may lie several eV over a form that gives its carrier to the bands. A layer's band edges are calculated apart, in the same functional on a k-mesh, and lined up by the potential at its inner atoms. They are the bulk material's, and lack a thin layer's confinement, though a monolayer's are those of the lone sheet. A crystal's have r²SCAN's shift from spin–orbit coupling, which nothing else has, and a glass's lie in the tails of its bands. Against 10 measured levels of dangling bonds at Si and SiC under SiO₂, HSE06 was 0.58 eV off on average (28% of the gap). That failed our check, as it did no better between like cases than predicting no change. On Si its +1/0 levels were on average 0.31 eV too low (28%), and its 0/−1 levels 0.13 eV too high (12%). On SiC those of a C adatom over a second-layer C, which may not be the measured centre, were 2.01 eV too high (62%). Against 46 measured levels of main-group defects in bulk crystals, placed in the middle of such stacks' channels, HSE06 gave a value for 43, and was 0.13 eV off on average (7% of the gap). That missed our marks, but beat predicting no change between like cases. Against 24 measured levels of transition metals placed likewise, HSE06 was 0.18 eV off on average (13% of the gap). That passed our check. Against 9 measured levels in insulators, which are less surely assigned, HSE06 gave a value for 7, and was 0.54 eV off on average (8% of the insulator's calculated gap), mostly too low. That missed our marks, but beat predicting no change between like cases. Against 36 measured valence offsets at insulators, HSE06 was 0.73 eV off on average (36% of their size), mostly too low. That missed our marks, but beat predicting no change between like cases. HSE06's isotropic hyperfine couplings were a median of 22% from 9 measured ones. That missed our marks, but beat predicting no change between like cases."], "members": [{"member": "0.0 Å into the amorphous InGaZnO₄ from interface 1, amorphous InGaZnO₄ under amorphous Al₂O₃ (at Al149, which was bonded to five O)", "note": "In HSE06's charge +1 the stack's own anions have bonded to each other (O78–O130), which takes two holes. A level that makes such a bond may be the stack's own, and the search reaches it beside only some defects.", "HSE06": 7.34, "HISS": 8.2, "r²SCAN": 6.42}, {"member": "0.9 Å into the amorphous Al₂O₃ from interface 1, amorphous InGaZnO₄ under amorphous Al₂O₃ (at Al169, which was bonded to four O)", "note": "In HSE06 these atoms have left their sites in the clean stack, by up to 1.8 Å: in charge +1 and 0, O105. The energies and levels of such a charge include that rearrangement. In HSE06's charge +1 the stack's own anions have bonded to each other (O82–O105), which takes two holes. A level that makes such a bond may be the stack's own, and the search reaches it beside only some defects. In HSE06's charge +1 and 0 the atoms that have moved or rebonded reach nearly or right across the cell, so that form may need its own periodic images. ", "HSE06": 6.92, "HISS": 7.61, "r²SCAN": 6.22}, {"member": "1.6 Å into the amorphous Al₂O₃ from interface 1, amorphous InGaZnO₄ under amorphous Al₂O₃ (at Al182, which was bonded to four O)", "note": "A cell of twice the area moves HSE06's energy of charge −1 by +0.24 eV, so the values aren't converged to better than that.", "HSE06": 6.02, "HISS": 6.7, "r²SCAN": 5.25}, {"member": "5.0 Å into the amorphous Al₂O₃ from interface 1, amorphous InGaZnO₄ under amorphous Al₂O₃ (at Al189, which was bonded to five O)", "note": "In a cell of twice the area, charge −1 relaxed to other bonds, which is part of its change there.", "HSE06": 7.77, "HISS": 8.65, "r²SCAN": 6.92}], "agreement": {"margin": 0.05, "all methods": {"on_each_member's_sign": {"agree": 4, "disagree": 0}, "on_each_pair's_order": {"agree": 6, "disagree": 0}}, "HISS against HSE06": {"on_each_member's_sign": {"agree": 4, "disagree": 0}, "on_each_pair's_order": {"agree": 6, "disagree": 0}, "mean_difference": 0.778, "mean_absolute_difference_as_percent_of_the_mean_size": 11.1, "mean_absolute_difference_in_changes_between_members_as_percent_of_their_mean_size": 13.6}, "r²SCAN against HSE06": {"on_each_member's_sign": {"agree": 4, "disagree": 0}, "on_each_pair's_order": {"agree": 6, "disagree": 0}, "mean_difference": -0.81, "mean_absolute_difference_as_percent_of_the_mean_size": 11.6, "mean_absolute_difference_in_changes_between_members_as_percent_of_their_mean_size": 13.1}}}]}